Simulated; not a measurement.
{"formula": "Mg2PtZn", "space_group": "I-4m2", "property": "Bader charges", "method": {"name": "r²SCAN, with Bader's analysis of the density", "program": "our DFT code", "known_error": "In our tests on over 100 crystals, our DFT code's and VASP's mean charges of an element differed by 0.01 e in the median, and by about 0.3 e at most, in perchlorates, where our DFT code's match a calculation with all the electrons."}, "notes": ["A Bader charge is not an oxidation state: in a salt it's usually smaller, and in an alloy it also counts how the atoms share the space.", "Our own script averages the atoms' charges, and gives any maximum of the density on a bond between two like atoms of a non-metal or metalloid to those atoms.", "Electrons between the atoms, as in an electride, count as an atom's unless the density has a maximum there.", "The values leave out spin–orbit coupling."], "values": {"mean_charges_e": {"Mg": 1.56, "Pt": -2.56, "Zn": -0.56}, "mean_basin_volumes_Å3": {"Mg": 5.8, "Pt": 32.6, "Zn": 19.5}}, "structure": {"cell": {"a": 3.935, "c": 8.22}, "sites": [["Mg", "2a", 0, 0, 0], ["Mg", "2c", 0, 0.5, 0.25], ["Pt", "2b", 0, 0, 0.5], ["Zn", "2d", 0, 0.5, 0.75]], "relaxed_in": "r²SCAN", "starting_structure": "a calculated one from the Alexandria database"}, "ground_state": {"method": "r²SCAN", "program": "our DFT code", "energy_above_hull_meV_per_atom": 64, "magnetic_order": "none"}, "notes_on_the_results": {"notes": ["The remaining notes are on the crystal's structure and ground state.", "The crystal lies 64 meV per atom above another structure of this formula, one built by analogy with a form of Mg₂RhZn, in space group Cmcm."]}, "run_times": {"this_property": ["Our DFT code, r²SCAN single point with Bader charges (4 atoms, 3,456 k-points): 43 s on 4 vCPUs (Intel Xeon)."]}}